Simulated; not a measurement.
{"formula": "Ni5Zn", "space_group": "P-62m", "property": "Bader charges", "method": {"name": "r²SCAN, with Bader's analysis of the density", "program": "our DFT code", "known_error": "In our tests on over 100 crystals, our DFT code's and VASP's mean charges of an element differed by 0.01 e in the median, and by about 0.3 e at most, in perchlorates, where our DFT code's match a calculation with all the electrons."}, "notes": ["A Bader charge is not an oxidation state: in a salt it's usually smaller, and in an alloy it also counts how the atoms share the space.", "Our own script averages the atoms' charges, and gives any maximum of the density on a bond between two like atoms of a non-metal or metalloid to those atoms.", "Electrons between the atoms, as in an electride, count as an atom's unless the density has a maximum there.", "The remaining notes are on the crystal's structure and ground state.", "r²SCAN can give a metal moments that are too large, or that the real one lacks, and can choose the wrong order."], "caution": "The crystal's structure or ground state is in some doubt; see the notes after the results.", "values": {"mean_charges_e": {"Ni": -0.06, "Zn": 0.31}, "mean_basin_volumes_Å3": {"Ni": 10.9, "Zn": 10.4}}, "structure": {"cell": {"a": 4.302, "c": 4.061}, "sites": [["Ni", "2c", "1/3", "2/3", 0], ["Ni", "3g", 0.3421, 0, 0.5], ["Zn", "1a", 0, 0, 0]], "relaxed_in": "r²SCAN", "starting_structure": "a calculated one from the Alexandria database"}, "ground_state": {"method": "r²SCAN", "program": "our DFT code", "energy_above_hull_meV_per_atom": 52, "magnetic_order": "ferromagnetic"}, "notes_on_the_results": {"notes": ["The remaining notes are on the crystal's structure and ground state.", "Another structure of this formula, one from Alexandria in space group Cmmm, lies 35 meV per atom below the crystal."]}, "run_times": {"this_property": ["Our DFT code, r²SCAN single point with Bader charges (6 atoms, 12×12×12 k-mesh, spin-polarised): 2.4 min on 4 vCPUs (Intel Xeon)."]}}